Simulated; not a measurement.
{"formula": "La3Au2In9", "space_group": "Immm", "property": "Mössbauer parameters", "of": {"nucleus": "197Au"}, "method": {"name": "r²SCAN", "program": "dft", "known_error": "Those of linear gold(I) were 11 to 38% too small, and those of square-planar gold(III) up to 1.9 mm/s off, most of all where the measured one is near zero."}, "notes": ["Spin–orbit coupling is left out, which can move the gradients at and beside Au and In. In our tests it moved some heavy elements' by next to nothing, and Bi's in Bi₂Se₃ by over half.", "Where the asymmetry is near 1, the signs and Vzz's axis say little.", "The line was fitted to shifts from −1.47 to +2.45 mm/s, so one outside that range may be further off."], "structure": {"cell": {"a": 4.701, "b": 11.326, "c": 13.471}, "sites": [["La", "2a", 0, 0, 0], ["La", "4i", 0, 0, 0.3225], ["Au", "4h", 0, 0.2032, 0.5], ["In", "2d", 0.5, 0, 0.5], ["In", "8l", 0, 0.2774, 0.1322], ["In", "8l", 0, 0.3738, 0.3405]], "relaxed_in": "r²SCAN", "starting_structure": "a guess, made by putting other elements into a known structure and scaling its cell"}, "values": {"sites": {"Au": {"isomer_shift_mm_per_s": null, "quadrupole_splitting_mm_per_s": 0.19, "Vzz_1e21_V_per_m2": 1.56, "asymmetry": 0.92, "Vzz_axis": "along a"}}}, "ground_state": {"method": "r²SCAN", "program": "dft", "energy_above_hull_meV_per_atom": 35, "magnetic_order": "none"}, "notes_on_the_results": {"notes": ["The parameters are for atoms at rest. Velocities are for the γ ray of 77.3 keV. The splitting has the sign of eQVzz, for the ground level's tabulated quadrupole moment Q of +547 mb (Stone, IAEA, INDC(NDS)-0833, 2021).", "At Au the isomer shift comes out as +2.99 mm/s.", "At Au, a coarser mesh of k-points changes the quadrupole splitting by 0.03 mm/s.", "By Löwdin's projections in the DFT code, Au's d orbitals hold 9.61 electrons, and dxy + dx²−y² − (dxz + dyz)/2 − dz² is −0.01, with z along the axis of Vzz. These counts move charge from anions to cations, so they compare only between sites with like neighbours, and to about 0.03 electron. A positive imbalance makes Vzz more positive, but uneven p orbitals, which aren't counted, often outweigh it.", "The isomer shift is against a source in Pt, from the density at the nucleus by a straight line that is fitted to the measured shifts of 12 sites. It misses those by nearly a fifth of their range, so the shift isn't given as a value."]}, "run_times": {"this_property": ["r²SCAN single point with electric field gradients (14 atoms, 576 k-points): 3.2 min on 4 vCPUs (Intel Xeon).", "r²SCAN single point with electric field gradients on a coarser k-mesh as a check (14 atoms, 288 k-points): 51 s on 4 vCPUs (Intel Xeon).", "r²SCAN single point (14 atoms, 288 k-points): 32 s on 16 vCPUs (Intel Xeon).", "Together these used 25 vCPU-minutes."]}}